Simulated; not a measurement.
{"property": "hyperfine couplings of a paramagnetic defect, as ESR and ENDOR would see them", "host": "β-Si₃N₄", "formula": "Si3N4", "defect": "Mg on a site of Si next to P on a site of Si", "symbol": "Mg_Si–P_Si", "charge": 0, "spin_S": "1/2", "method": "Every coupling is calculated by DFT, and not measured, in the plane-wave PAW program VASP 6.6.1 (a patched build), with the tensors as in Szász, Hornos, Marsman and Gali (Phys. Rev. B 88, 075202). Each is under its method's name: the screened hybrid HSE06; DD-PBE0, an unscreened hybrid with a share of 1/ε∞ = 0.248 of exact exchange (with ε∞ from r²SCAN in our DFT code); the meta-GGA r²SCAN; or the GGA PBEsol. With less exact exchange a trapped carrier tends to spread further. The cell has 168 sites, on r²SCAN's lattice from our DFT code, with the Γ point alone, a cutoff of 405 eV and the PAW files Mg_pv, N, P_GW and Si_GW. The starting structure and the spin came from an earlier search over sites, shapes and spins, in r²SCAN and HSE06 in our DFT code. HSE06 relaxed it at that spin, aiming at forces under 0.05 eV/Å. Each method was then made self-consistent at that one structure and spin, from HSE06's orbitals. The contact term includes VASP's perturbative term for the core's polarisation at N, which VASP finds with a GGA's potential in every method. It leaves out the frozen core's polarisation at Mg, P and Si. The calculation is scalar-relativistic, with no spin–orbit coupling, and so has no g shift and no orbital term. It has no vibrations either. Nuclear spins, moments and abundances are from EasySpin's table, after Stone (IAEA INDC(NDS)-0658 and 0650).", "lab_check": "For nuclei other than transition-metal guests' own, the method passed its check against 73 measured couplings of 45 centres: HSE06's median error in a coupling's size was 7%, with 65 within 30%. DD-PBE0's was 7%, r²SCAN's 10% and PBEsol's 19%. HSE06's median error in 16 measured quadrupole couplings' sizes was 8%, and 58 of 71 centres had the point group of their source's model. Signs weren't checked, and many of the measured values were read from abstracts or from others' tables. Another 8 measured centres have no finished calculation.", "known_error": "In tests in HSE06 on a few centres, the largest coupling of the atom with the most spin changed by up to 7% in a cell twice as large (5 centres, in SiC, AlN, Si₃N₄ and HfO₂), by up to 3% with a higher cutoff and finer grids (9 centres), and by under 1% when relaxed further (10). In the first two of those tests, weaker couplings changed by up to 11% and 6%. All of those were at the Γ point. For five more centres in smaller cells of InGaZnO₄, In₂O₃ and ZnO, three of them at a mean-value point, the higher cutoff and finer grids changed none by over 4%. In narrower gaps the spin reaches further, and the errors are larger: for Se⁺ in Si, in PBEsol, 512 sites on a mesh changed the nearest Si's coupling by about 20%, and a weaker one by over a factor of two. Each PAW file was tested on a few small radicals or free ions, against all-electron X2C in PySCF in the same functional, with the coupling's operator by our own code. Each isotope below has VASP's error in a for the worst test with s-like spin, and for the worst with pure p or d spin, whose a comes from polarisation alone, where there was such a test. Those errors are percentages of the all-electron HSE06 value, and a positive one lies on the side away from zero. With p or d spin, much of r²SCAN's and PBEsol's difference from HSE06 in a is this error in the core's treatment, so b and the atoms' spins compare the functionals more fairly. The field gradients weren't tested in that way. Quadrupole couplings of B, Zn, Ga, Ge and In may be somewhat off. Searching 61 defects again, with three times the random moves, found a lower state at 7 of their 183 stable charges (4%).", "definitions": "Couplings are for H = S·A·I, with the state's whole spin S, and include the sign of the isotope's magnetic moment. The isotropic part a is the contact term. The axial part b is half of the dipolar principal value of largest size, so an axial tensor has a + 2b along its axis and a − b across it. At g = 2, 28.0 MHz splits a line by 1 mT. Vzz is the electric field gradient's principal value of largest size, and η is |Vxx − Vyy|/|Vzz|. In the methods other than HSE06, b and Vzz are from the principal values whose axes lie nearest to HSE06's. An atom's spin is the net spin, in electrons, of all the space that is nearer to it than to any other atom, so a vacancy's is shared among its neighbours. The parts by angular momentum are those within its PAW sphere, which misses much of a diffuse orbital and can take in some of a neighbour's. Places are in Å from the defect's middle. They and the axes are in the Cartesian frame of the primitive cell below. A small v is a vacancy.", "structure_in_HSE06": {"in_words": "One P lies on a 4-fold site of Si, with 4 N at 1.57 to 1.69 Å. One Mg lies on a 4-fold site of Si, with 4 N at 1.92 to 2.00 Å. Those two atoms are 2.94 Å apart.", "atoms_as_element_x_y_z_spin": ["P -0.01 -0.03 1.47 0.00", "Mg 0.01 0.03 -1.47 0.00", "N 0.02 0.97 0.26 0.00", "N -0.03 0.84 2.89 0.00", "N -1.33 -1.06 1.45 0.00", "N 1.34 -1.06 1.40 0.04", "N 0.06 1.01 -3.12 0.00", "N -1.49 -1.18 -1.47 0.00", "N 1.56 -1.23 -1.49 0.75"]}, "spin_on_all_atoms_by_element": {"HSE06": {"Mg": 0.0, "N": 0.99, "P": 0.0, "Si": 0.01}, "DD-PBE0": {"Mg": 0.0, "N": 0.99, "P": 0.0, "Si": 0.01}, "r²SCAN": {"Mg": 0.0, "N": 1.0, "P": 0.0, "Si": 0.0}, "PBEsol": {"Mg": 0.0, "N": 0.99, "P": 0.0, "Si": 0.01}}, "isotopes": {"³¹P": {"I": "1/2", "γ/2π_MHz/T": 17.251, "natural_abundance_percent": 100.0, "tests_on_radicals": {"with s-like spin": {"all_electron_a_in_HSE06_MHz": 1159, "VASP's_error_percent": {"HSE06": 2, "r²SCAN": -4, "PBEsol": 3}}, "with pure p spin": {"all_electron_a_in_HSE06_MHz": 131, "VASP's_error_percent": {"HSE06": 14, "r²SCAN": -21, "PBEsol": 31}}, "VASP's_error_in_b_in_HSE06_percent": -1}}, "²⁵Mg": {"I": "5/2", "γ/2π_MHz/T": -2.608, "Q_barn": 0.199, "natural_abundance_percent": 10.0, "tests_on_radicals": {"with s-like spin": {"all_electron_a_in_HSE06_MHz": -177, "VASP's_error_percent": {"HSE06": 0, "r²SCAN": -6, "PBEsol": 0}}, "VASP's_error_in_b_in_HSE06_percent": 1}}, "¹⁴N": {"I": "1", "γ/2π_MHz/T": 3.078, "Q_barn": 0.02044, "natural_abundance_percent": 99.632, "tests_on_radicals": {"with s-like spin": {"all_electron_a_in_HSE06_MHz": 127, "VASP's_error_percent": {"HSE06": 2, "r²SCAN": 13, "PBEsol": 5}}, "with pure p spin": {"all_electron_a_in_HSE06_MHz": 26.2, "VASP's_error_percent": {"HSE06": 6, "r²SCAN": 67, "PBEsol": 22}}, "VASP's_error_in_b_in_HSE06_percent": 3}}, "²⁹Si": {"I": "1/2", "γ/2π_MHz/T": -8.465, "natural_abundance_percent": 4.6832, "tests_on_radicals": {"with s-like spin": {"all_electron_a_in_HSE06_MHz": -416, "VASP's_error_percent": {"HSE06": 1, "r²SCAN": -5, "PBEsol": 2}}, "with pure p spin": {"all_electron_a_in_HSE06_MHz": -145, "VASP's_error_percent": {"HSE06": 3, "r²SCAN": -15, "PBEsol": 8}}, "VASP's_error_in_b_in_HSE06_percent": -1}}}, "about_the_shells": "No symmetry was imposed on the runs. The approximate point group has those of the crystal's operations that keep the nearby atoms within 0.07 Å (0.2 Å in a flexible network, if its bonds match), and the main spins and their couplings within 15%, in HSE06 or on a mesh if one was run. Spins and tensors are averaged over it, since the supercell and its k-point often have less symmetry than the defect. Where they split like nuclei by more than that, the group found is too low. A shell is the nuclei of one element that lie about as far from the defect's middle and whose principal values match within about 5% of the largest, by symmetry or by chance. Its values are their mean, and its place, neighbours and axis are those of one of them. Only the defect's own atoms, those with the most spin and the most strongly coupled are given, and none that lies nearly as close to the defect's image in the next cell. The values are for one frozen structure, whose spin can be gathered on fewer atoms than ESR finds. A real centre that hops or tunnels between like distortions shows their average, and one on another of the host's sites may differ.", "approximate_point_group": "C1", "shells": [{"nucleus": "³¹P", "count": 1, "role": "the defect's own", "place_Å": "-0.01 -0.03 1.47", "from_the_nearest_atom_with_the_most_spin_Å": 3.56, "neighbours": "4 N at 1.57 to 1.69 Å", "spin_on_each_atom": {"HSE06": 0.001, "DD-PBE0": 0.001, "r²SCAN": 0.001, "PBEsol": 0.001}, "spin_in_its_sphere_in_HSE06": {"d": 0.001}, "isotropic_a_MHz": {"HSE06": -4.84, "DD-PBE0": -4.77, "r²SCAN": -5.46, "PBEsol": -4.09}, "axial_b_MHz": {"HSE06": 0.85, "DD-PBE0": 0.85, "r²SCAN": 0.86, "PBEsol": 0.71}, "principal_values_in_HSE06_MHz": [-5.88, -5.5, -3.15], "axis_of_b_in_HSE06": "-0.46 0.33 0.83"}, {"nucleus": "²⁵Mg", "count": 1, "role": "the defect's own", "place_Å": "0.01 0.03 -1.47", "from_the_nearest_atom_with_the_most_spin_Å": 2.0, "neighbours": "4 N at 1.92 to 2.00 Å", "spin_on_each_atom": {"HSE06": -0.001, "DD-PBE0": -0.001, "r²SCAN": -0.002, "PBEsol": 0.0}, "spin_in_its_sphere_in_HSE06": {"s": -0.001, "p": -0.001}, "isotropic_a_MHz": {"HSE06": 2.89, "DD-PBE0": 2.88, "r²SCAN": 2.76, "PBEsol": 2.2}, "axial_b_MHz": {"HSE06": -0.18, "DD-PBE0": -0.18, "r²SCAN": -0.14, "PBEsol": -0.14}, "principal_values_in_HSE06_MHz": [3.13, 3.0, 2.54], "axis_of_b_in_HSE06": "0.73 -0.66 -0.17", "quadrupole_coupling_eQVzz/h_MHz": {"HSE06": -7.84, "DD-PBE0": -7.81, "r²SCAN": -7.63, "PBEsol": -6.76}, "η_in_HSE06": 0.98}, {"nucleus": "¹⁴N", "count": 1, "role": "the one with the most spin in HSE06", "place_Å": "1.56 -1.23 -1.49", "neighbours": "2 Si at 1.74 Å and 1 Mg at 2.00 Å", "spin_on_each_atom": {"HSE06": 0.747, "DD-PBE0": 0.749, "r²SCAN": 0.688, "PBEsol": 0.531}, "spin_in_its_sphere_in_HSE06": {"s": 0.018, "p": 0.49}, "isotropic_a_MHz": {"HSE06": 24.0, "DD-PBE0": 23.5, "r²SCAN": 43.0, "PBEsol": 13.6}, "core's_part_of_a_in_HSE06_MHz": -35.4, "axial_b_MHz": {"HSE06": 36.0, "DD-PBE0": 36.1, "r²SCAN": 33.9, "PBEsol": 25.4}, "principal_values_in_HSE06_MHz": [95.9, -12.1, -11.9], "axis_of_b_in_HSE06": "0.04 -0.02 1.00", "quadrupole_coupling_eQVzz/h_MHz": {"HSE06": 5.03, "DD-PBE0": 5.05, "r²SCAN": 4.54, "PBEsol": 3.23}, "η_in_HSE06": 0.7}, {"nucleus": "²⁹Si", "count": 2, "place_Å": "3.09 -0.41 -1.48", "from_the_nearest_atom_with_the_most_spin_Å": 1.74, "neighbours": "4 N at 1.72 to 1.74 Å", "spin_on_each_atom": {"HSE06": 0.004, "DD-PBE0": 0.004, "r²SCAN": 0.001, "PBEsol": 0.005}, "spin_in_its_sphere_in_HSE06": {"s": -0.003, "p": -0.007, "d": 0.007}, "isotropic_a_MHz": {"HSE06": 28.6, "DD-PBE0": 28.6, "r²SCAN": 27.7, "PBEsol": 19.5}, "axial_b_MHz": {"HSE06": 0.31, "DD-PBE0": 0.31, "r²SCAN": 0.29, "PBEsol": 0.36}, "principal_values_in_HSE06_MHz": [29.2, 28.4, 28.1], "axis_of_b_in_HSE06": "-0.10 0.99 -0.04"}, {"nucleus": "¹⁴N", "count": 1, "place_Å": "1.41 -1.11 -4.30", "from_the_nearest_atom_with_the_most_spin_Å": 2.81, "neighbours": "3 Si at 1.74 to 1.77 Å", "spin_on_each_atom": {"HSE06": 0.103, "DD-PBE0": 0.102, "r²SCAN": 0.117, "PBEsol": 0.122}, "spin_in_its_sphere_in_HSE06": {"s": 0.004, "p": 0.076}, "isotropic_a_MHz": {"HSE06": 7.33, "DD-PBE0": 7.24, "r²SCAN": 9.61, "PBEsol": 4.96}, "core's_part_of_a_in_HSE06_MHz": -5.76, "axial_b_MHz": {"HSE06": 5.93, "DD-PBE0": 5.87, "r²SCAN": 6.6, "PBEsol": 6.41}, "principal_values_in_HSE06_MHz": [19.2, 1.4, 1.39], "axis_of_b_in_HSE06": "0.01 0.00 1.00", "quadrupole_coupling_eQVzz/h_MHz": {"HSE06": -1.34, "DD-PBE0": -1.35, "r²SCAN": -1.23, "PBEsol": -1.12}, "η_in_HSE06": 0.1}, {"nucleus": "¹⁴N", "count": 1, "place_Å": "1.34 -1.06 1.40", "from_the_nearest_atom_with_the_most_spin_Å": 2.9, "neighbours": "1 P at 1.69 Å and 2 Si at 1.78 Å", "spin_on_each_atom": {"HSE06": 0.041, "DD-PBE0": 0.041, "r²SCAN": 0.045, "PBEsol": 0.041}, "spin_in_its_sphere_in_HSE06": {"s": 0.002, "p": 0.031}, "isotropic_a_MHz": {"HSE06": 3.06, "DD-PBE0": 3.03, "r²SCAN": 3.88, "PBEsol": 1.81}, "core's_part_of_a_in_HSE06_MHz": -2.36, "axial_b_MHz": {"HSE06": 2.53, "DD-PBE0": 2.52, "r²SCAN": 2.74, "PBEsol": 2.29}, "principal_values_in_HSE06_MHz": [8.13, 0.53, 0.52], "axis_of_b_in_HSE06": "-0.03 0.02 1.00", "quadrupole_coupling_eQVzz/h_MHz": {"HSE06": -2.67, "DD-PBE0": -2.68, "r²SCAN": -2.63, "PBEsol": -2.53}, "η_in_HSE06": 0.73}, {"nucleus": "¹⁴N", "count": 1, "place_Å": "3.84 -0.88 0.00", "from_the_nearest_atom_with_the_most_spin_Å": 2.75, "neighbours": "3 Si at 1.73 to 1.75 Å", "spin_on_each_atom": {"HSE06": 0.027, "DD-PBE0": 0.026, "r²SCAN": 0.031, "PBEsol": 0.035}, "spin_in_its_sphere_in_HSE06": {"s": 0.001, "p": 0.02}, "isotropic_a_MHz": {"HSE06": 2.78, "DD-PBE0": 2.8, "r²SCAN": 3.16, "PBEsol": 1.94}, "core's_part_of_a_in_HSE06_MHz": -1.5, "axial_b_MHz": {"HSE06": 1.71, "DD-PBE0": 1.71, "r²SCAN": 1.93, "PBEsol": 2.0}, "principal_values_in_HSE06_MHz": [6.21, 1.08, 1.05], "axis_of_b_in_HSE06": "0.76 0.42 0.49", "quadrupole_coupling_eQVzz/h_MHz": {"HSE06": -2.32, "DD-PBE0": -2.32, "r²SCAN": -2.21, "PBEsol": -2.06}, "η_in_HSE06": 0.13}, {"nucleus": "²⁹Si", "count": 1, "place_Å": "1.20 -2.83 -4.36", "from_the_nearest_atom_with_the_most_spin_Å": 3.31, "neighbours": "4 N at 1.73 to 1.74 Å", "spin_on_each_atom": {"HSE06": -0.001, "DD-PBE0": -0.001, "r²SCAN": 0.0, "PBEsol": 0.001}, "spin_in_its_sphere_in_HSE06": {"p": -0.001, "d": 0.001}, "isotropic_a_MHz": {"HSE06": 4.4, "DD-PBE0": 4.35, "r²SCAN": 5.23, "PBEsol": 4.74}, "axial_b_MHz": {"HSE06": -0.52, "DD-PBE0": -0.52, "r²SCAN": -0.52, "PBEsol": -0.4}, "principal_values_in_HSE06_MHz": [4.99, 4.84, 3.36], "axis_of_b_in_HSE06": "-0.02 0.52 0.85"}], "agreement_between_methods": {"about": "Each is against HSE06. The overlap is 1 − Σ|s − s′|/Σ(|s| + |s′|) over all atoms, and is 1 where their spins are the same. The counts and the mean are over the shells above that have a principal value of 5 MHz or more in HSE06, and the mean is of the changes' sizes, in the principal value whose axis lies nearest to that of HSE06's largest. DD-PBE0 has nearly HSE06's share of exact exchange in this host, so their agreement is little test.", "DD-PBE0": {"overlap_of_the_atoms'_spins": 1.0, "shells_with_the_same_sign_of_a": "6 of 6", "same_strongest_shell": true, "mean_change_in_the_largest_principal_value_percent": 1}, "r²SCAN": {"overlap_of_the_atoms'_spins": 0.93, "shells_with_the_same_sign_of_a": "6 of 6", "same_strongest_shell": true, "mean_change_in_the_largest_principal_value_percent": 13}, "PBEsol": {"overlap_of_the_atoms'_spins": 0.78, "shells_with_the_same_sign_of_a": "6 of 6", "same_strongest_shell": true, "mean_change_in_the_largest_principal_value_percent": 19}}, "host_crystal": {"space_group": "P6_3/m", "primitive_cell_Å": ["0.0000 0.0000 -2.9061", "3.8027 -6.5865 0.0000", "-7.6055 0.0000 0.0000"], "supercell_matrix": [[0, 2, 1], [0, 1, -1], [-4, -1, 0]], "nearest_image_Å": 13.2}, "run_times": ["a rough start in PBEsol or PBEsol+U, an HSE06 relaxation, and the couplings in HSE06 and then in the three other methods, in VASP (168 atoms): 3,451 s on 16 vCPUs (Intel Xeon)."]}